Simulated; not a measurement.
{"formula": "SrIn2O4", "space_group": "Pnma", "property": "relaxed structure and ground state", "method": {"name": "PBE+D3", "program": "dft", "in_general": "The crystal is relaxed with density functional theory in a plane-wave PAW code, using PBE+D3, with spin. That is PBE, a GGA functional, with the D3(BJ) correction for dispersion forces. DFT starts from a learned potential's guess (PET-MAD or PET-OMat) where that lies near the starting structure, and from the starting structure too where the guess goes far. A few collinear magnetic orders are tried wherever a moment survives, and the relaxation keeps the starting symmetry unless such an order lowers it. All this is at 0 K, for perfectly ordered crystals, without zero-point energy, spin–orbit coupling or a Hubbard U."}, "structure": {"cell": {"a": 9.876, "b": 3.296, "c": 11.575}, "sites": [["Sr", "4c", 0.2441, 0.25, 0.1526], ["In", "4c", 0.0701, 0.25, 0.3889], ["In", "4c", 0.0811, 0.25, 0.8938], ["O", "4c", 0.0818, 0.25, 0.5748], ["O", "4c", 0.2932, 0.25, 0.8315], ["O", "4c", 0.3779, 0.25, 0.5218], ["O", "4c", 0.4771, 0.25, 0.2826]], "relaxed_in": "PBE+D3", "starting_structure": "a measured one from the Crystallography Open Database", "before_relaxation": {"space_group": "Pnma", "cell": {"a": 9.809, "b": 3.265, "c": 11.449}, "sites": [["Sr", "4c", 0.2447, 0.25, 0.1528], ["In", "4c", 0.0708, 0.25, 0.3889], ["In", "4c", 0.0804, 0.25, 0.8936], ["O", "4c", 0.083, 0.25, 0.571], ["O", "4c", 0.296, 0.25, 0.827], ["O", "4c", 0.379, 0.25, 0.519], ["O", "4c", 0.477, 0.25, 0.278]]}}, "values": {"volume_Å3_per_atom": 13.46, "density_g_per_cm3": 6.72, "formation_energy_eV_per_atom": -2.05, "band_gap_eV": 1.94, "least_direct_gap_eV": 1.98, "magnetic_order": "none"}, "measured": ["Measured at an unlisted temperature: a = 9.809 Å, b = 3.265 Å and c = 11.449 Å (Zeitschrift für anorganische und allgemeine Chemie, 1973; COD 2002261). The relaxed volume is 2.8% larger. In the measured cell, the relaxed fractional coordinates put every atom within 0.06 Å of its measured place."], "notes_on_the_results": {"notes": ["Relaxed SrIn₂O₄: space group Pnma, 28 atoms in the primitive cell, 13.46 Å³ per atom, 6.72 g/cm³", "Neighbours: Sr has 8 O at 2.54 to 2.75 Å. In1 and In2 have 6 O at 2.15 to 2.27 Å [InO₆ octahedron, angles 81 to 105°]. O1, O2 and O3 have 3 In at 2.15 to 2.27 Å and 2 Sr at 2.54 to 2.67 Å. O4 has 3 In (2 at 2.17 and 1 at 2.19 Å) and 2 Sr at 2.74 and 2.75 Å. The shortest Sr–In distance is 3.23 Å, Sr–Sr 3.30 Å and In–In 3.30 Å.", "Formation energy: −2.050 eV per atom, from fcc Sr (space group Fm-3m), fcc In (space group Fm-3m, not its usual form) and O₂ molecules.", "Magnetism: no moments survive from a start with parallel spins.", "Band gap (PBE+D3): 1.94 eV, indirect, from a point near k = (0, 0.22, 0.5) to Γ. The least direct gap is 1.98 eV, at Γ. Here k is in the reciprocal axes of the conventional cell."]}, "run_times": {"this_calculation": ["PBE+D3 single point, 2 runs (28 atoms): 20 s (24 k-points, spin-polarised) and 25 s (108 k-points) on 4 vCPUs (AMD EPYC).", "PBE+D3 relaxation (28 atoms, 24 k-points, 5 steps): 18 s on 4 vCPUs (AMD EPYC).", "PBE+D3 single point with band energies (28 atoms, 24 k-points, bands at 71 k-points): 9 s on 16 vCPUs (AMD EPYC).", "PBE+D3 single point with band energies (28 atoms, 24 k-points, bands at 28 k-points): 16 s on 4 vCPUs (AMD EPYC).", "s-dftd3, D3 dispersion energies at several volumes (28 atoms): 1 s on 4 vCPUs (AMD EPYC).", "Together these used 7.7 vCPU-minutes."]}}